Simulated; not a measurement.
{"series": "Loss of a proton from Pt(II) with 1 × oxalate, at a net charge of q", "what_changes": "the net charge q, by protons", "about": "These values are gathered from the members' own records, and the series may have further members that aren't given here. A pair of members is compared in the methods that have both. The methods disagree on it if two put it in opposite orders, each by more than any stated margin, and it's otherwise too close to tell if one is within that margin. Signs are counted likewise. A percentage is null where the mean size is within the margin. Agreement between methods doesn't show that they're right.", "quantities": [{"quantity": "pKa, with 12 outer waters", "methods_and_checks": ["Single points in def2-TZVPD and SMD water, with any CCSD(T) in a local approximation (DLPNO) and near its basis limit, on B3LYP-D4's structures and vibrations of the lowest forms that a learned potential proposed, at 25 °C. Any CCSD(T) has ωB97M-V's outer waters. All methods share their arrangements, which scatter by about 6 kJ/mol a solute, so small differences between members may be chance. Against 183 pKa values of complexes and oxoacids that were measured, or follow from measured constants, ωB97M-V's values with 12 outer waters were 1.6 powers of ten off on average (26% of their mean size), with a mean error of −0.3. The other methods' average misses were: PBE0-D3(BJ) 2.2, r²SCAN-D4 2.6, CCSD(T) 2.1 (on 81). Between like-charged cases that differ only in the ion or the ligand, the 1548 changes were off by 55% of their measured mean size, and 90% of the 1221 of a power of ten or more had the right sign. Within one oxidation state, the 563 changes were off by 80% of their measured mean size, and 85% of the 362 of a power of ten or more had the right sign. The check of ωB97M-V, whose marks were 2 powers of ten, 50% and 85%, was missed. "], "members": [{"member": "q = +1", "note": "[Pt(C₂HO₄)(H₂O)₃]⁺ ⇌ [Pt(C₂O₄)(H₂O)₂] + H₂O + H⁺.", "ωB97M-V": -3.9, "PBE0-D3(BJ)": -5.2, "r²SCAN-D4": -5.2, "CCSD(T)": -5.2}, {"member": "q = 0", "note": "[Pt(C₂O₄)(H₂O)₂] ⇌ [Pt(C₂O₄)(OH)(H₂O)]⁻ + H⁺.", "ωB97M-V": 4.8, "PBE0-D3(BJ)": 4.8, "r²SCAN-D4": 3.0, "CCSD(T)": 5.6}], "agreement": {"margin": 0.5, "all methods": {"on_each_member's_sign": {"agree": 2, "disagree": 0}, "on_each_pair's_order": {"agree": 1, "disagree": 0}}, "PBE0-D3(BJ) against ωB97M-V": {"on_each_member's_sign": {"agree": 2, "disagree": 0}, "on_each_pair's_order": {"agree": 1, "disagree": 0}, "mean_difference": -0.65, "mean_absolute_difference_as_percent_of_the_mean_size": 14.9, "mean_absolute_difference_in_changes_between_members_as_percent_of_their_mean_size": 14.9}, "r²SCAN-D4 against ωB97M-V": {"on_each_member's_sign": {"agree": 2, "disagree": 0}, "on_each_pair's_order": {"agree": 1, "disagree": 0}, "mean_difference": -1.55, "mean_absolute_difference_as_percent_of_the_mean_size": 35.6, "mean_absolute_difference_in_changes_between_members_as_percent_of_their_mean_size": 5.7}, "CCSD(T) against ωB97M-V": {"on_each_member's_sign": {"agree": 2, "disagree": 0}, "on_each_pair's_order": {"agree": 1, "disagree": 0}, "mean_difference": -0.25, "mean_absolute_difference_as_percent_of_the_mean_size": 24.1, "mean_absolute_difference_in_changes_between_members_as_percent_of_their_mean_size": 24.1}}}, {"quantity": "pKa, with no outer waters", "methods_and_checks": ["Single points in def2-TZVPD and SMD water, with any CCSD(T) in a local approximation (DLPNO) and near its basis limit, on B3LYP-D4's structures and vibrations of the lowest forms that a learned potential proposed, at 25 °C. Each species' form was chosen by ωB97M-V, allowing for outer waters, and so needn't be its lowest without them, or in another method. Against 184 pKa values of complexes and oxoacids that were measured, or follow from measured constants, ωB97M-V's values with no outer waters were 3.7 powers of ten off on average (61% of their mean size), with a mean error of −1.6. The other methods' average misses were: PBE0-D3(BJ) 3.7, r²SCAN-D4 3.6, LC-ωPBE-D3(BJ) 3.8, CCSD(T) 4.3 (on 98). Between like-charged cases that differ only in the ion or the ligand, the 1583 changes were off by 91% of their measured mean size, and 87% of the 1256 of a power of ten or more had the right sign. Within one oxidation state, the 564 changes were off by 118% of their measured mean size, and 85% of the 363 of a power of ten or more had the right sign. The check of ωB97M-V, whose marks were 2 powers of ten, 50% and 85%, was missed. "], "members": [{"member": "q = +1", "note": "[Pt(C₂HO₄)(H₂O)₃]⁺ ⇌ [Pt(C₂O₄)(H₂O)₂] + H₂O + H⁺.", "ωB97M-V": -8.8, "PBE0-D3(BJ)": -6.4, "r²SCAN-D4": -7.7, "LC-ωPBE-D3(BJ)": -6.6, "CCSD(T)": -8.4}, {"member": "q = 0", "note": "[Pt(C₂O₄)(H₂O)₂] ⇌ [Pt(C₂O₄)(OH)(H₂O)]⁻ + H⁺.", "ωB97M-V": 2.5, "PBE0-D3(BJ)": 4.5, "r²SCAN-D4": 3.0, "LC-ωPBE-D3(BJ)": 5.2, "CCSD(T)": 5.0}], "agreement": {"margin": 0.5, "all methods": {"on_each_member's_sign": {"agree": 2, "disagree": 0}, "on_each_pair's_order": {"agree": 1, "disagree": 0}}, "PBE0-D3(BJ) against ωB97M-V": {"on_each_member's_sign": {"agree": 2, "disagree": 0}, "on_each_pair's_order": {"agree": 1, "disagree": 0}, "mean_difference": 2.2, "mean_absolute_difference_as_percent_of_the_mean_size": 38.9, "mean_absolute_difference_in_changes_between_members_as_percent_of_their_mean_size": 3.5}, "r²SCAN-D4 against ωB97M-V": {"on_each_member's_sign": {"agree": 2, "disagree": 0}, "on_each_pair's_order": {"agree": 1, "disagree": 0}, "mean_difference": 0.8, "mean_absolute_difference_as_percent_of_the_mean_size": 14.2, "mean_absolute_difference_in_changes_between_members_as_percent_of_their_mean_size": 5.3}, "LC-ωPBE-D3(BJ) against ωB97M-V": {"on_each_member's_sign": {"agree": 2, "disagree": 0}, "on_each_pair's_order": {"agree": 1, "disagree": 0}, "mean_difference": 2.45, "mean_absolute_difference_as_percent_of_the_mean_size": 43.4, "mean_absolute_difference_in_changes_between_members_as_percent_of_their_mean_size": 4.4}, "CCSD(T) against ωB97M-V": {"on_each_member's_sign": {"agree": 2, "disagree": 0}, "on_each_pair's_order": {"agree": 1, "disagree": 0}, "mean_difference": 1.45, "mean_absolute_difference_as_percent_of_the_mean_size": 25.7, "mean_absolute_difference_in_changes_between_members_as_percent_of_their_mean_size": 18.6}}}]}